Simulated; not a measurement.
{"formula": "KTlRuF6", "space_group": "I-4m2", "property": "refractive index and optical absorption", "method": {"name": "r²SCAN by independent particles, moved to HSE06's gap, without excitons, local fields, phonons or spin–orbit coupling", "program": "dft", "known_error": "We have no test on magnets, and in our tests on 54 other crystals with direct gaps over 1.2 eV, it missed the refractive index measured below the gap by 3% on average."}, "notes": ["Spin–orbit coupling, which is left out, may change the gap and this spectrum.", "The onsets share the error of HSE06's gap. In our one test on a magnet of a 4d or 5d metal HSE06's gap was about 2 eV wider than the measured one, and in 44 magnetic insulators of 3d metals it missed by 0.7 eV on average.", "The remaining notes are on the crystal's structure and ground state.", "The magnetic orders were compared without spin–orbit coupling, which is strong on Ru, and can change which is lowest.", "r²SCAN can choose the wrong magnetic order, or give one to a crystal that really has none."], "caution": "Some of these results are doubtful; see the notes after them.", "values": {"refractive_index_at_long_wavelengths": 1.65, "electronic_permittivity": 2.73, "refractive_index_at_589_nm": 1.68, "refractive_index_at_589_nm_by_polarisation": {"across c": 1.67, "along c": 1.7}, "birefringence_at_long_wavelengths": 0.027, "birefringence_at_589_nm": 0.027, "abbe_number": null, "onset_of_direct_absorption_at_1_per_μm_eV": 2.59, "onset_above_band_gap_eV": 0.02, "onset_of_direct_absorption_at_10_per_μm_eV": 6.48, "direct_absorption_at_589_nm_per_μm": 0, "efficiency_of_an_ideal_solar_cell_0.5_μm_thick_by_direct_absorption_percent": 1.7}, "structure": {"cell": {"a": 6.125, "c": 8.001}, "sites": [["K", "2a", 0, 0, 0], ["Tl", "2b", 0, 0, 0.5], ["Ru", "2c", 0, 0.5, 0.25], ["F", "4f", 0, 0.5, 0.0146], ["F", "8h", 0.2249, 0.7249, 0.25]], "relaxed_in": "r²SCAN", "starting_structure": "a calculated one, made by putting other elements into a structure from the Materials Project or the Crystallography Open Database and relaxing it with the learned potential PET-OMat"}, "ground_state": {"method": "r²SCAN", "program": "dft", "energy_above_hull_meV_per_atom": 23, "magnetic_order": "antiferromagnetic"}, "notes_on_the_results": {"notes": ["Every transition is moved up by 1.81 eV, which makes the least direct gap 2.57 eV, as in HSE06. That is also its band gap.", "The transition across r²SCAN's least direct gap is forbidden or nearly so: its Kane energy 2|p|²/m is under 0.01 eV. No transition at that point up to 3.0 eV higher has a mean Kane energy of 1 eV.", "Some polarisation reaches 1 per μm at 2.58 eV, but from 2.66 to 3.31 eV none does, and only at 3.98 eV do they all. By axis, it is first reached at 2.58 eV across c and 3.98 eV along c. In between, the strongest absorption falls back to 0.00 per μm, at 2.82 eV.", "Up to 10 eV, the mean ε₂, smoothed by 0.1 eV, has 6 peaks, of which the lowest in energy and the most prominent are 0.19 at 4.1 eV, 3.0 at 6.7 eV, 6.6 at 8.8 eV and 5.7 at 9.3 eV.", "The mean index rises by 0.0426 from 656 to 486 nm, for an Abbe number of 15.9, which doesn't count, since the crystal absorbs at or near those wavelengths.", "Sunlight (AM1.5G) offers 5.4 mA/cm² above the band gap of 2.57 eV, of which a film 500 nm thick on a mirror, with no reflection at its front, absorbs 0.8. With only the radiative loss of a perfect absorber with that gap, a film's efficiency would be 1.7%. That is as uncertain as the absorption near the edge.", "The shift exceeds the gap that it corrects, so the strength of the absorption near the edge is uncertain. Where that absorption is strong, the index is uncertain too, even at long wavelengths. In a magnet one shift for all transitions is crude, and those within an ion's own shell, which colour many such crystals, are missing. With Tl, spin–orbit coupling could lower the edge by anything from almost nothing to about 1.2 eV, and no value from this spectrum is corrected for that. If p, d or f levels of Tl form a band edge, spin–orbit coupling mixes them, which can brighten a weak or forbidden transition, though not one that parity forbids, and can shrink the spread between polarisations.", "A weaker band lies below the main absorption, and the onset at 1 per μm may be either's.", "The remaining notes are on the crystal's structure and ground state.", "The crystal's relaxation began in space group F-43m with 9 atoms in the primitive cell, and didn't keep that symmetry.", "Without a U, the gap in r²SCAN of a compound with moments on an open d shell can be several times too narrow."]}, "run_times": {"this_property": ["HSE06 single point (18 atoms, 32 k-points, spin-polarised): 39 s on 16 vCPUs (Intel Xeon).", "r²SCAN single point with independent-particle optics (18 atoms, 150 k-points, 75-point k-mesh for the optics, 151 bands, k·p interpolation between the k-points, spin-polarised): 37 s on 16 vCPUs (Intel Xeon).", "r²SCAN single point with independent-particle optics (18 atoms, 150 k-points, 1 k-point for the optics, 35 empty bands, spin-polarised): 37 s on 16 vCPUs (Intel Xeon).", "Together these used 30 vCPU-minutes."]}}